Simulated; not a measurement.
{"formula": "NaLuS2", "space_group": "R-3m", "property": "point defect", "of": {"defect": "Mg on Lu's site"}, "method": {"name": "HSE06 supercell at one k-point, with the atoms held where r²SCAN left them after a search in PBEsol, and corrected for its size", "program": "VASP 6.6.1, with our DFT code for the band gap and the permittivities, and pydefect 0.10.1 for the correction", "known_error": "Only two deep acceptors' levels were checked, which were 0.06 and 0.13 eV deeper than measured; it binds localised holes less deeply than our study in r²SCAN, by up to 2 eV in the widest gaps."}, "notes": ["Charges from +1 to −1 were calculated, in a supercell of 48 atoms whose images lie 10.4 Å apart. There, at one mean-value k-point, away from Γ, VASP relaxed nine defect structures with PBEsol, and then, with r²SCAN, the best at each charge that the defect held. A relaxation stops, often at its first step in the second functional, once it is predicted to gain under 4 meV more in the first or 8 meV in the second, and that gain is counted. One that runs out of steps may have up to 50 meV left. The size correction (after Kumagai and Oba) uses a static permittivity of 8.2 to 14.1 by axis.", "This Mg has no valence electron left to give once the defect's charge is −1, so at +1 the further holes are on the host's atoms. Only the nearest neighbours are listed, so longer bonds may be left out.", "The remaining notes are on the crystal's structure and ground state.", "The gap in r²SCAN is typically 20 to 30% too narrow, by our tests."], "caution": "Some of these results are doubtful; see the notes after them.", "structure": {"cell": {"a": 3.886, "c": 19.825}, "sites": [["Na", "3a", 0, 0, 0], ["Lu", "3b", 0, 0, 0.5], ["S", "6c", 0, 0, 0.2414]], "relaxed_in": "r²SCAN", "starting_structure": "a measured one from the Crystallography Open Database"}, "values": {"host_band_gap_eV": 3.28, "stable_charges": [1, -1], "transition_levels": [{"charges": "+1/-1", "above_valence_band_eV": 0.42, "below_conduction_band_eV": 2.85}]}, "ground_state": {"method": "r²SCAN", "program": "our DFT code", "energy_above_hull_meV_per_atom": 0, "magnetic_order": "none"}, "notes_on_the_results": {"notes": ["VASP then ran HSE06 on three of the defect's structures and on the perfect cell, with the atoms held. Those are the states that were stable in r²SCAN or might become so, and the hybrid hasn't tested any other charge. The valence-band top is the perfect cell's highest level, moved by r²SCAN's step from its k-point to the true top, and the gap of 3.3 eV is HSE06's by our DFT code.", "As the Fermi level rises through the gap, the defect's charge goes from +1 to −1. (+1/−1) lies 0.42 eV above the valence-band top and 2.85 eV below the conduction-band bottom. It takes more than one electron at once (negative U), and there the charge 0 lies 0.33 eV higher.", "Counting from the valence-band top, the study from r²SCAN's energies, in the same gap, has (+1/0) unsettled at 0.20 eV; (0/−1) at 0.41 eV. That study's energy at a charge of 0 isn't plain r²SCAN's, whose self-interaction tends to spread a carrier. The trapped hole's energy is taken from its orbital, as calculated in the same structure without that carrier.", "At a charge of −1, it has 6 S at 2.68 Å, where Lu had 6 S at 2.69 Å. At a charge of +1, it has 6 S at 2.45 to 2.75 Å, where Lu had 6 S at 2.69 Å, and lies 0.5 Å off the site, and 2 S atoms have moved 0.8 Å towards the defect's site, and two S have formed a bond of 2.16 Å.", "With self-interaction taken out, the study in r²SCAN traps a hole 0.41 eV from the valence-band top, at a charge of 0. Methods can differ by half an eV or more on such a carrier, even on one structure.", "HSE06 often makes so wide a gap too narrow, by a few tenths of an eV or, in the widest, by over 2 eV, so levels may lie further from one edge or both than is given, and one just inside the true gap may be missed."]}, "run_times": {"this_property": ["Our DFT code, r²SCAN single point (4 atoms, 108 k-points): 4 s on 4 vCPUs (Intel Xeon).", "Our DFT code, HSE06 single point (4 atoms, 108 k-points): 8 s on 16 vCPUs (AMD EPYC).", "Our DFT code, r²SCAN single point with band energies (4 atoms, 256 k-points, bands at 4 k-points): 8 s on 4 vCPUs (Intel Xeon).", "Our DFT code, r²SCAN DFPT Γ-point phonons, permittivity and Born charges with their ground state (4 atoms, 108 k-points, further k-points of its own for the field's response): 42 s on 4 vCPUs (Intel Xeon).", "pydefect, finite-size charge corrections, 16 runs: 2 to 4 s each on 4 vCPUs, summing to 44 s.", "Its runs, timed or not, include those on the perfect crystal, and the semilocal search for the defect's structures."]}}